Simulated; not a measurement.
{"formula": "Rb2YNpTe4", "space_group": "P2/m", "property": "refractive index and optical absorption", "method": {"name": "r²SCAN+rVV10 by independent particles, moved to HSE06's gap, without excitons, local fields, phonons or spin–orbit coupling", "program": "dft", "known_error": "We have no test on magnets, and in our tests on 54 other crystals with direct gaps over 1.2 eV, it missed the refractive index measured below the gap by 3% on average."}, "notes": ["In a magnet one shift for all transitions is crude, and those within an ion's own shell, which colour many such crystals, are missing. With Np, spin–orbit coupling could lower the edge by anything from almost nothing to about 1.2 eV, and no value from this spectrum is corrected for that. If p, d or f levels of Np and Te form a band edge, spin–orbit coupling mixes them, which can brighten a weak or forbidden transition, though not one that parity forbids, and can shrink the spread between polarisations. r²SCAN+rVV10 misplaces the f levels of Np, so the transitions from or to them are unreliable.", "Spin–orbit coupling, which is left out, splits a partly filled f shell, and may change the gap and this spectrum markedly.", "The onsets share the error of HSE06's gap. We have no test on such magnets, and in our tests on four magnetic dioxides of actinides HSE06 missed the measured gap by 0.3 eV on average.", "The remaining notes are on the crystal's structure and ground state.", "A partly filled 5f shell has several states in r²SCAN, and a calculation can end in one that is up to 0.1 eV per atom above the lowest, with another gap and another ranking of the magnetic orders.", "The ground state's moments on neptunium are the spins alone, without the orbital moments that spin–orbit coupling brings. The real moments on neptunium, and their order, may be quite different, or they may vanish.", "With moments on an open 5f shell, the gap in r²SCAN+rVV10 was typically one to two thirds of HSE06's in our tests, both without spin–orbit coupling, which may narrow them.", "With spin–orbit coupling a gap in r²SCAN+rVV10 is usually too narrow, so it needn't be nearer the real one than the gap without.", "r²SCAN+rVV10 can choose the wrong magnetic order, or give one to a crystal that really has none."], "caution": "The crystal's structure or ground state is in some doubt; see the notes after the results.", "structure": {"cell": {"a": 7.876, "b": 4.555, "c": 8.838, "beta": 107.38}, "sites": [["Rb", "1a", 0, 0, 0], ["Rb", "1e", 0.5, 0.5, 0], ["Y", "1f", 0, 0.5, 0.5], ["Np", "1g", 0.5, 0, 0.5], ["Te", "2m", 0.229, 0, 0.7033], ["Te", "2n", 0.2594, 0.5, 0.2948]], "relaxed_in": "r²SCAN+rVV10", "starting_structure": "a calculated one from the Alexandria database"}, "values": {"refractive_index_at_long_wavelengths": 2.46, "electronic_permittivity": 6.03, "refractive_index_at_589_nm": 2.84, "refractive_index_at_589_nm_by_polarisation": {"perpendicular to the ab plane": 2.54, "along a": 2.92, "along b": 3.05}, "birefringence_at_long_wavelengths": 0.212, "birefringence_at_589_nm": 0.509, "abbe_number": null, "onset_of_direct_absorption_at_1_per_μm_eV": 1.94, "onset_above_band_gap_eV": 0.1, "onset_of_direct_absorption_at_10_per_μm_eV": 2.41, "direct_absorption_at_589_nm_per_μm": 2.6, "efficiency_of_an_ideal_solar_cell_0.5_μm_thick_by_direct_absorption_percent": 23.0}, "ground_state": {"method": "r²SCAN+rVV10", "program": "dft", "energy_above_hull_meV_per_atom": 3, "magnetic_order": "antiferromagnetic", "kind_of_order_is_decided_in_this_method": false}, "notes_on_the_results": {"notes": ["Every transition is moved up by 0.65 eV, which makes the least direct gap 1.84 eV, as in HSE06. That is also its band gap.", "The transition across r²SCAN+rVV10's least direct gap is weak: its Kane energy 2|p|²/m is 0.27 eV, as a mean over polarisations. That is summed over the 2 transitions within about 0.03 eV of the lowest. The first transition at that point whose mean Kane energy is 1 eV or more lies 1.07 eV higher.", "Some polarisation reaches 1 per μm at 1.90 eV, and at 2.23 eV all of them do, a spread of 0.33 eV. The first polarisation lies along b and the last along c, 90° apart.", "Up to 9 eV, the mean ε₂, smoothed by 0.1 eV, has peaks of 2.1 at 2.4 eV, 7.3 at 3.8 eV and 7.8 at 5.9 eV.", "Light of 589 nm lies above the direct gap, so the index there is the real part of a complex one, which we haven't tested and which can change fast with the wavelength. The mean index doesn't rise from 656 nm to 486, where it is 2.76 and 2.69, so it has no Abbe number.", "Sunlight (AM1.5G) offers 18.6 mA/cm² above the band gap of 1.84 eV, of which a film 500 nm thick on a mirror, with no reflection at its front, absorbs 16.2. With only the radiative loss of a perfect absorber with that gap, a film's efficiency would be 23.0%.", "The remaining notes are on the crystal's structure and ground state.", "Its orders lie further apart than couplings of spins could put them, mostly by their fillings of the 5f orbitals, so the order is in doubt."]}, "run_times": {"this_property": ["HSE06 single point with band energies, 2 runs (16 atoms, 16 k-points, bands at 3 k-points, spin-polarised): 7.4 to 19 min each on 32 vCPUs (Intel Xeon).", "PBEsol+U single point, 3 runs (16 atoms, 6 k-points, spin-polarised): 30 s to 4.4 min each on 4 vCPUs (Intel Xeon), summing to 6.8 min.", "PBEsol+U search for the lowest filling of the orbitals (16 atoms, 6 k-points, spin-polarised, light settings): 3.6 min on 4 vCPUs (Intel Xeon).", "r²SCAN+rVV10 single point with independent-particle optics, 2 runs (16 atoms, 4×4×4 k-mesh, spin-polarised): 4.9 min (1 k-point for the optics, 62 empty bands) and 27 min (136 empty bands, k·p interpolation between the k-points) on 16 vCPUs.", "Together these used 23 vCPU-hours."]}}